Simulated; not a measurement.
{"formula": "Hf2Pt9In", "space_group": "P4/mmm", "property": "core-level shift in X-ray photoemission", "of": {"line": "Hf 4f", "reference": "hafnium, in space group 194"}, "method": {"name": "r²SCAN without spin–orbit coupling, with a core electron lifted to the Fermi level on one atom in a supercell of 48 atoms, and the valence electrons relaxed (ΔSCF). Our own script subtracts the reference crystal's result", "program": "VASP 6.6.1", "known_error": "In our tests on 43 lines of metals it missed the measured shifts by 0.3 eV on average, and Pd's and Pt's in intermetallics were about 0.6 too high."}, "notes": ["A positive shift is a higher binding energy than the reference's. The initial-state part is from the level's depth in the ground state, and the screening part is positive where the hole is screened less well than in the reference. Satellites, vibrations and surfaces are left out.", "The level's depth is from the crystal's own cell, and the screening part from two runs of the supercell with the same settings, with the hole and without. There the hole's atom is a species of its own, and the others may have softer PAW files.", "The reference was calculated at its measured structure."], "structure": {"cell": {"a": 4.009, "c": 12.026}, "sites": [["Hf", "2g", 0, 0, 0.3317], ["Pt", "1c", 0.5, 0.5, 0], ["Pt", "2e", 0, 0.5, 0.5], ["Pt", "2h", 0.5, 0.5, 0.3349], ["Pt", "4i", 0, 0.5, 0.1712], ["In", "1a", 0, 0, 0]], "relaxed_in": "r²SCAN", "starting_structure": "a calculated one from the Alexandria database"}, "values": {"binding_energy_from_the_fermi_level_eV": 15.13, "binding_energy_shift_eV": 0.93, "initial_state_part_eV": 0.48, "screening_part_eV": 0.44, "counted_from": "the Fermi level", "reference_counted_from": "the Fermi level"}, "ground_state": {"method": "r²SCAN", "program": "our DFT code", "energy_above_hull_meV_per_atom": 0, "magnetic_order": "none"}, "run_times": {"this_property": ["VASP, r²SCAN ground state with its core levels, 2 runs: 29 s (2 atoms, 5,733 k-points) and 5.2 min (12 atoms, 432 k-points) on 16 vCPUs.", "VASP, r²SCAN ΔSCF core-level binding energy from a ground state and a core-hole run, 2 runs: 8.0 min (36 atoms, 48 k-points) and 15 min (48 atoms, 36 k-points) on 16 vCPUs (AMD EPYC).", "Together these used 7.6 vCPU-hours.", "Its runs, timed or not, include those on its reference."]}}